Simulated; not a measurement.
{"formula": "Ba2SrTeO6", "space_group": "R-3", "property": "Seebeck coefficient against doping and temperature", "of": {"carriers": "holes"}, "method": {"name": "Boltzmann equation at a constant relaxation time, on r²SCAN's bands with spin–orbit coupling", "program": "The DFT code and BoltzTraP2 26.3.1"}, "notes": ["BoltzTraP2 interpolated the bands from 252 k-points that symmetry leaves distinct, and misses further points near the edges by about 1 meV.", "Each mass is that of one parabolic band with as many holes and the same conductivity or Seebeck coefficient.", "The values without an axis are for grains of all orientations side by side.", "While one sign of carrier conducts, the coefficient depends on how the relaxation time changes with energy, and not on its length. The second set of values has scattering in proportion to the density of states, which in doped crystals missed measurements by more, nearly always falling short, and sometimes had the wrong sign.", "Doping only moves the Fermi level in the static crystal's bands, which is crude at 10²¹ per cm³. Phonon drag and polarons are left out, and whether the crystal can be so doped or so heated isn't calculated.", "The remaining notes are on the crystal's structure and ground state.", "The gap in r²SCAN is typically 20 to 30% too narrow, by our tests."], "caution": "Some of these results are doubtful; see the notes after them.", "values": {"net_doping_per_cm3": [1e+18, 1e+19, 1e+20, 1e+21], "seebeck_coefficient_microvolt_per_K": {"300 K": [782, 584, 387, 195], "600 K": [848, 650, 452, 254], "900 K": [887, 688, 490, 293]}, "seebeck_coefficient_with_scattering_by_density_of_states_microvolt_per_K": {"300 K": [721, 523, 326, 144], "600 K": [820, 622, 424, 232], "900 K": [883, 684, 486, 292]}, "seebeck_coefficient_by_axis_microvolt_per_K": {"a": {"300 K": [782, 584, 386, 195], "600 K": [846, 647, 449, 251], "900 K": [884, 685, 487, 289]}, "c": {"300 K": [783, 584, 387, 196], "600 K": [854, 655, 457, 260], "900 K": [892, 694, 496, 298]}}, "conductivity_over_relaxation_time_1e18_per_ohm_m_s": {"300 K": [0.0067, 0.067, 0.66, 6.3], "600 K": [0.0049, 0.049, 0.49, 4.7], "900 K": [0.0041, 0.041, 0.4, 3.9]}, "conductivity_over_relaxation_time_by_axis_1e18_per_ohm_m_s": {"a": {"300 K": [0.0066, 0.066, 0.65, 6.2], "600 K": [0.0048, 0.048, 0.48, 4.6], "900 K": [0.0039, 0.039, 0.39, 3.8]}, "c": {"300 K": [0.0069, 0.069, 0.69, 6.6], "600 K": [0.0052, 0.052, 0.52, 5.0], "900 K": [0.0044, 0.044, 0.44, 4.3]}}, "fermi_level_below_the_valence_band_top_eV": {"300 K": [-0.17, -0.11, -0.05, 0.01], "600 K": [-0.4, -0.29, -0.17, -0.04], "900 K": [-0.65, -0.47, -0.29, -0.11]}, "conductivity_mass_in_electron_masses": {"300 K": [4.2, 4.2, 4.2, 4.5], "600 K": [5.7, 5.7, 5.8, 6.0], "900 K": [6.9, 6.9, 7.0, 7.2]}, "seebeck_mass_in_electron_masses": {"300 K": [9.4, 9.4, 9.4, 9.2], "600 K": [7.8, 7.8, 7.8, 7.6], "900 K": [7.0, 7.0, 7.0, 6.9]}, "highest_power_factor_over_relaxation_time_1e10_W_per_m_K2_s": {"300 K": 24, "600 K": 30, "900 K": 34}, "doping_at_that_power_factor_per_cm3": {"300 K": 1e+21, "600 K": 1e+21, "900 K": 1e+21}, "seebeck_coefficient_at_that_power_factor_microvolt_per_K": {"300 K": 195, "600 K": 254, "900 K": 293}, "gap_of_these_bands_eV": 4.27}, "structure": {"cell": {"a": 6.113, "c": 14.745}, "sites": [["Ba", "6c", 0, 0, 0.2516], ["Sr", "3a", 0, 0, 0], ["Te", "3b", 0, 0, 0.5], ["O", "18f", 0.0399, 0.4721, 0.2422]], "relaxed_in": "r²SCAN", "starting_structure": "a calculated one from the Materials Project"}, "ground_state": {"method": "r²SCAN", "program": "dft", "energy_above_hull_meV_per_atom": 0, "magnetic_order": "none"}, "notes_on_the_results": {"notes": ["The bands have a gap of 4.27 eV, against a gap of 4.26 eV without spin–orbit coupling.", "Within 0.3 eV of their top, the valence bands have maxima at the zone-boundary point k = (0, 0.5, 1) (3 valleys) and at Γ (one valley, shared by 2 bands, 0.12 eV lower). Here k is in the reciprocal axes of the conventional cell. Valleys with a barrier of under 15 meV between them count as one.", "The highest power factor is sought among the dopings of 10¹⁷ to 10²¹ per cm³ that give the coefficient the carriers' own sign, and leave the Fermi level within 0.5 eV of the gap. At 300, 600 and 900 K it is still rising at one of those limits."], "on_the_method": {"known_error": "In our only tests with gaps over 1 eV in r²SCAN, on three oxides and TiCoSb, whose gaps reach 2.2 eV, it fell short of all 14 measured coefficients, typically by a third."}}, "run_times": {"this_property": ["r²SCAN+SOC single point with band energies, 3 runs (10 atoms, 4×4×4 k-mesh): from 9 s (bands at 28 k-points) to 32 s (bands at 220 k-points) on 16 vCPUs (AMD EPYC), summing to 53 s.", "BoltzTraP2, band interpolation and Boltzmann transport (10 atoms, 10 bands, 252 irreducible k-points): 9 s on 4 vCPUs (AMD EPYC).", "BoltzTraP2, band interpolation and search for valleys (10 atoms, 10 bands, 252 irreducible k-points): 4 s on 4 vCPUs (AMD EPYC).", "Together these used 15 vCPU-minutes."]}}